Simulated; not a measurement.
{"material": "BaTiO₃/KTaO₃ on Sr₀.₅Pb₀.₅Zr₀.₂₅Sn₀.₇₅O₃(001)", "family": "junctions of perovskite oxides", "design": {"substrate": "Sr0.5Pb0.5Zr0.25Sn0.75O3", "face": "001", "first": "BaTiO3", "second": "KTaO3"}, "junction": "BaTiO₃/KTaO₃ on Sr₀.₅Pb₀.₅Zr₀.₂₅Sn₀.₇₅O₃(001)", "structure": "perovskite", "substrate": "Sr₀.₅Pb₀.₅Zr₀.₂₅Sn₀.₇₅O₃", "face": "(001)", "method": {"program": "dft", "version": "0.2.0 for most permittivities and relaxations of superlattices", "settings": "PAW at 520 eV. Each layer is relaxed in r²SCAN as a strained bulk crystal. Its band edges are those of a dielectric-dependent hybrid, which is PBE0 with its share of exact exchange set once to the inverse of the layer's electronic permittivity in r²SCAN. r²SCAN adds the shifts from a finer k-mesh and from spin–orbit coupling. The potentials at the atoms of an r²SCAN superlattice line up the two layers, whose middles are held while the interfaces relax, and the barriers are the mean of its two interfaces'."}, "check_against_measurements": {"summary": "The barrier for holes was compared with five measured junctions (Schafranek et al., 2011; Treske et al., 2015; Baniecki et al., 2017; Kim et al., 2019; Hoffmann et al., 2026), which are too few for a verdict. Two of the five are photoemission values that their authors think 0.3 and 0.4 eV too small, and two more junctions were left out since laboratories disagree. Its mean error was 0.58 eV in a value, more than the measured values' mean size of 0.34 eV, and 0.43 eV in a change between two junctions, which beats predicting no change (0.73 eV) only through one of the five. Two barriers calculated as 1.1 eV were measured as 0.16 and 0.30 eV, and one calculated as −0.54 eV as 0.15 eV. HSE06, which hadn't been chosen beforehand, did better on the same five, with 0.37 eV in a value and 0.16 eV in a change. The barrier for electrons did worse than predicting no change, with a mean error of 1.2 eV on six junctions, whose values were derived from valence offsets and gaps, or from tunnelling fits that their authors call underestimates (Kim et al., 2017 and 2019; Cho et al., 2021). Alloys and the gaps are unchecked.", "properties": {"barrier for holes": {"bar": "missed, with too few cases, an error in a change of 0.43 eV, against a bar of 0.35 and 0.73 for predicting no change, and an error in a value of 0.58 eV, against a bar of 0.17", "least_change_taken_as_resolved": "0.75 eV"}}, "failed": {"barrier for electrons": "an error in a change of 0.83 eV, against a bar of 0.13 and 0.27 for predicting no change"}}, "warnings": "An alloy is one small ordered cell, the interfaces are undoped, and the atoms don't vibrate. Whether a layer could be grown, or would relax its strain, separate or take another structure, is untested. Each bulk layer keeps a centre of inversion, so a ferroelectric is calculated unpolarised. The superlattice's free planes can polarise. In five junctions with a titanate, barring their moves in the plane changed the r²SCAN line-up by up to 0.05 eV. Relaxed in the DFT code's r²SCAN, eleven alloys' lattice constants lay from 0.1% below to 0.8% above the interpolated ones, so an alloy's strains can be out by that much. Two B cations in equal amounts are in rock-salt order, whose gap may be far from a random alloy's. The layers share an AO plane at one interface and a BO₂ plane at the other, and the barriers are the mean of the two. Those planes leave no charge even where the cations' valences differ, so any electron gas is left out.", "definitions": "The barrier for electrons is the second layer's conduction edge less the first's, and that for holes is the first's valence edge less the second's. Of the four methods, the last is the result, and the only one that the check against measurements speaks of. The substrate only sets the lattice in the plane. Strain is positive under tension, against a lattice that in an alloy is interpolated linearly between calculated ones.", "barriers_from_the_first_layer_into_the_second_eV": {"r²SCAN": {"electrons": 0.326, "holes": 0.107}, "HSE06": {"electrons": 0.24, "holes": 0.083}, "dielectric-dependent hybrid": {"electrons": 0.376, "holes": 0.292}, "that hybrid with spin–orbit coupling": {"electrons": 0.24, "holes": 0.299}}, "calculated_alignment": "straddling (type I)", "layers": [{"material": "BaTiO₃", "is_an_ordered_model_of_an_alloy": false, "strains_along_the_cell_vectors_in_the_plane_percent": [2.02, 2.02], "principal_strains_in_the_plane_percent": [2.02, 2.02], "strain_along_the_growth_percent": -1.37, "mean_bonds_A": {"Ti–O": 2.015}, "mean_B_O_B_angles_degrees": {"in the plane": 180.0, "across the plane": 180.0}, "electronic_permittivity_r2scan": 6.08, "share_of_exact_exchange": 0.164, "orbitals_of_the_edges_r2scan": {"valence": {"O 2p": 0.998}, "conduction": {"Ti 3d": 1.0}}, "gap_eV": {"r²SCAN": 2.039, "HSE06": 3.091, "dielectric-dependent hybrid": 3.066, "that hybrid with spin–orbit coupling": 3.06}, "structure_before_relaxing_A": {"symbols": ["O", "O", "O", "O", "O", "O", "O", "O", "O", "O", "O", "O", "Ti", "Ti", "Ti", "Ti", "Ba", "Ba", "Ba", "Ba"], "cell": [[5.763, 0.0, 0.0], [0.0, 5.763, 0.0], [0.0, 0.0, 7.892813]], "positions": [[1.296675, 1.584825, -0.197342], [4.178175, 1.296675, 0.197342], [1.584825, 4.466325, -0.197342], [4.466325, 4.178175, 0.197342], [0.288118, 0.0, 1.973203], [2.593382, 2.8815, 1.973203], [1.296675, 1.584825, 4.143749], [4.178175, 1.296675, 3.749064], [1.584825, 4.466325, 4.143749], [4.466325, 4.178175, 3.749064], [-0.288118, 0.0, 5.91961], [3.169618, 2.8815, 5.91961], [0.0, 0.0, 0.0], [2.8815, 2.8815, 0.0], [0.0, 0.0, 3.946407], [2.8815, 2.8815, 3.946407], [2.8815, 0.0, 1.973203], [0.0, 2.8815, 1.973203], [2.8815, 0.0, 5.91961], [0.0, 2.8815, 5.91961]]}, "structure_after_relaxing_A": {"symbols": ["O", "O", "O", "O", "O", "O", "O", "O", "O", "O", "O", "O", "Ti", "Ti", "Ti", "Ti", "Ba", "Ba", "Ba", "Ba"], "cell": [[5.763, 0.0, 0.0], [0.0, 5.763, 0.0], [0.0, 0.0, 7.878498]], "positions": [[1.440823, 1.440787, 7.87832], [4.322323, 1.440713, 0.000179], [1.440677, 4.322287, 7.87832], [4.322177, 4.322213, 0.000179], [0.000262, -3.9e-05, 1.969625], [2.881238, 2.881461, 1.969625], [1.440823, 1.440787, 3.939428], [4.322323, 1.440713, 3.939071], [1.440677, 4.322287, 3.939428], [4.322177, 4.322213, 3.939071], [5.762738, 3.9e-05, 5.908874], [2.881762, 2.881539, 5.908874], [0.0, 0.0, 0.0], [2.8815, 2.8815, 0.0], [0.0, 0.0, 3.939249], [2.8815, 2.8815, 3.939249], [2.881497, -1.4e-05, 1.969625], [3e-06, 2.881486, 1.969625], [2.881503, 1.4e-05, 5.908874], [-3e-06, 2.881514, 5.908874]]}}, {"material": "KTaO₃", "is_an_ordered_model_of_an_alloy": false, "strains_along_the_cell_vectors_in_the_plane_percent": [2.13, 2.13], "principal_strains_in_the_plane_percent": [2.13, 2.13], "strain_along_the_growth_percent": -0.73, "mean_bonds_A": {"Ta–O": 2.019}, "mean_B_O_B_angles_degrees": {"in the plane": 180.0, "across the plane": 180.0}, "electronic_permittivity_r2scan": 4.98, "share_of_exact_exchange": 0.201, "orbitals_of_the_edges_r2scan": {"valence": {"O 2p": 1.0}, "conduction": {"Ta 5d": 1.0}}, "gap_eV": {"r²SCAN": 2.472, "HSE06": 3.414, "dielectric-dependent hybrid": 3.733, "that hybrid with spin–orbit coupling": 3.598}, "structure_before_relaxing_A": {"symbols": ["O", "O", "O", "O", "O", "O", "O", "O", "O", "O", "O", "O", "Ta", "Ta", "Ta", "Ta", "K", "K", "K", "K"], "cell": [[5.763, 0.0, 0.0], [0.0, 5.763, 0.0], [0.0, 0.0, 7.879883]], "positions": [[1.296675, 1.584825, -0.197007], [4.178175, 1.296675, 0.197007], [1.584825, 4.466325, -0.197007], [4.466325, 4.178175, 0.197007], [0.288135, 0.0, 1.969971], [2.593365, 2.8815, 1.969971], [1.296675, 1.584825, 4.136948], [4.178175, 1.296675, 3.742934], [1.584825, 4.466325, 4.136948], [4.466325, 4.178175, 3.742934], [-0.288135, 0.0, 5.909912], [3.169635, 2.8815, 5.909912], [0.0, 0.0, 0.0], [2.8815, 2.8815, 0.0], [0.0, 0.0, 3.939941], [2.8815, 2.8815, 3.939941], [2.8815, 0.0, 1.969971], [0.0, 2.8815, 1.969971], [2.8815, 0.0, 5.909912], [0.0, 2.8815, 5.909912]]}, "structure_after_relaxing_A": {"symbols": ["O", "O", "O", "O", "O", "O", "O", "O", "O", "O", "O", "O", "Ta", "Ta", "Ta", "Ta", "K", "K", "K", "K"], "cell": [[5.763, 0.0, 0.0], [0.0, 5.763, 0.0], [0.0, 0.0, 7.922142]], "positions": [[1.440739, 1.44076, 7.921811], [4.322239, 1.44074, 0.000331], [1.440761, 4.32226, 7.921811], [4.322261, 4.32224, 0.000331], [0.000646, 0.000308, 1.980535], [2.880854, 2.881808, 1.980535], [1.440739, 1.44076, 3.961402], [4.322239, 1.44074, 3.96074], [1.440761, 4.32226, 3.961402], [4.322261, 4.32224, 3.96074], [5.762354, -0.000308, 5.941606], [2.882146, 2.881192, 5.941606], [0.0, 0.0, 0.0], [2.8815, 2.8815, 0.0], [0.0, -0.0, 3.961071], [2.8815, 2.8815, 3.961071], [2.881404, 0.000447, 1.980535], [9.6e-05, 2.881947, 1.980535], [2.881596, -0.000447, 5.941606], [-9.6e-05, 2.881053, 5.941606]]}}], "superlattice": {"thicknesses_A": {"BaTiO₃": 21.7, "KTaO₃": 25.7}, "atoms_held": [1, 3, 6, 8, 11, 14, 17, 20, 23, 26, 29, 31, 34, 36, 39, 42, 45, 48, 51, 53, 56, 59, 63, 66, 70, 73, 76, 79, 82, 85, 89, 92, 95, 98, 102, 105, 108, 111, 115, 118], "structure_before_relaxing_A": {"symbols": ["O", "O", "O", "O", "O", "O", "O", "O", "O", "O", "O", "O", "O", "O", "O", "O", "O", "O", "O", "O", "O", "O", "O", "O", "O", "O", "O", "O", "O", "O", "O", "O", "O", "Ti", "Ti", "Ti", "Ti", "Ti", "Ti", "Ti", "Ti", "Ti", "Ti", "Ti", "Ba", "Ba", "Ba", "Ba", "Ba", "Ba", "Ba", "Ba", "Ba", "Ba", "Ba", "O", "O", "O", "O", "O", "O", "O", "O", "O", "O", "O", "O", "O", "O", "O", "O", "O", "O", "O", "O", "O", "O", "O", "O", "O", "O", "O", "O", "O", "O", "O", "O", "O", "O", "O", "O", "O", "O", "O", "Ta", "Ta", "Ta", "Ta", "Ta", "Ta", "Ta", "Ta", "Ta", "Ta", "Ta", "Ta", "Ta", "K", "K", "K", "K", "K", "K", "K", "K", "K", "K", "K", "K", "K"], "cell": [[5.763, 0.0, 0.0], [0.0, 5.763, 0.0], [0.0, 0.0, 47.412831]], "positions": [[1.440823, 1.440787, 47.412653], [1.440823, 1.440787, 7.87832], [1.440823, 1.440787, 15.756818], [4.322323, 1.440713, 7.878677], [4.322323, 1.440713, 15.757175], [1.440677, 4.322287, 47.412653], [1.440677, 4.322287, 7.87832], [1.440677, 4.322287, 15.756818], [4.322177, 4.322213, 7.878677], [4.322177, 4.322213, 15.757175], [0.000262, 5.762961, 1.969625], [0.000262, 5.762961, 9.848123], [0.000262, 5.762961, 17.726621], [2.881238, 2.881461, 1.969625], [2.881238, 2.881461, 9.848123], [2.881238, 2.881461, 17.726621], [1.440823, 1.440787, 3.939428], [1.440823, 1.440787, 11.817926], [1.440823, 1.440787, 19.696424], [4.322323, 1.440713, 3.939071], [4.322323, 1.440713, 11.817569], [4.322323, 1.440713, 19.696067], [1.440677, 4.322287, 3.939428], [1.440677, 4.322287, 11.817926], [1.440677, 4.322287, 19.696424], [4.322177, 4.322213, 3.939071], [4.322177, 4.322213, 11.817569], [4.322177, 4.322213, 19.696067], [5.762738, 3.9e-05, 5.908874], [5.762738, 3.9e-05, 13.787372], [2.881762, 2.881539, 5.908874], [2.881762, 2.881539, 13.787372], [2.881762, 2.881539, 21.66587], [0.0, -0.0, -0.0], [0.0, -0.0, 7.878498], [0.0, -0.0, 15.756996], [2.8815, 2.8815, 7.878498], [2.8815, 2.8815, 15.756996], [0.0, -0.0, 3.939249], [0.0, -0.0, 11.817747], [0.0, -0.0, 19.696245], [2.8815, 2.8815, 3.939249], [2.8815, 2.8815, 11.817747], [2.8815, 2.8815, 19.696245], [2.881497, 5.762986, 1.969625], [2.881497, 5.762986, 9.848123], [2.881497, 5.762986, 17.726621], [3e-06, 2.881486, 1.969625], [3e-06, 2.881486, 9.848123], [3e-06, 2.881486, 17.726621], [2.881503, 1.4e-05, 5.908874], [2.881503, 1.4e-05, 13.787372], [5.762997, 2.881514, 5.908874], [5.762997, 2.881514, 13.787372], [5.762997, 2.881514, 21.66587], [1.440739, 1.44076, 23.646074], [1.440739, 1.44076, 31.568216], [1.440739, 1.44076, 39.490358], [4.322239, 1.44074, 23.646736], [4.322239, 1.44074, 31.568878], [4.322239, 1.44074, 39.49102], [4.322239, 1.44074, 0.000331], [1.440761, 4.32226, 23.646074], [1.440761, 4.32226, 31.568216], [1.440761, 4.32226, 39.490358], [4.322261, 4.32224, 23.646736], [4.322261, 4.32224, 31.568878], [4.322261, 4.32224, 39.49102], [4.322261, 4.32224, 0.000331], [0.000646, 0.000308, 25.62694], [0.000646, 0.000308, 33.549082], [0.000646, 0.000308, 41.471224], [2.880854, 2.881808, 25.62694], [2.880854, 2.881808, 33.549082], [2.880854, 2.881808, 41.471224], [1.440739, 1.44076, 27.607807], [1.440739, 1.44076, 35.529949], [1.440739, 1.44076, 43.452091], [4.322239, 1.44074, 27.607145], [4.322239, 1.44074, 35.529287], [4.322239, 1.44074, 43.451429], [1.440761, 4.32226, 27.607807], [1.440761, 4.32226, 35.529949], [1.440761, 4.32226, 43.452091], [4.322261, 4.32224, 27.607145], [4.322261, 4.32224, 35.529287], [4.322261, 4.32224, 43.451429], [5.762354, 5.762692, 21.665869], [5.762354, 5.762692, 29.588011], [5.762354, 5.762692, 37.510153], [5.762354, 5.762692, 45.432295], [2.882146, 2.881192, 29.588011], [2.882146, 2.881192, 37.510153], [2.882146, 2.881192, 45.432295], [0.0, 0.0, 23.646405], [0.0, 0.0, 31.568547], [0.0, 0.0, 39.490689], [2.8815, 2.8815, 23.646405], [2.8815, 2.8815, 31.568547], [2.8815, 2.8815, 39.490689], [2.8815, 2.8815, 0.0], [0.0, 0.0, 27.607476], [0.0, 0.0, 35.529618], [0.0, 0.0, 43.45176], [2.8815, 2.8815, 27.607476], [2.8815, 2.8815, 35.529618], [2.8815, 2.8815, 43.45176], [2.881404, 0.000447, 25.62694], [2.881404, 0.000447, 33.549082], [2.881404, 0.000447, 41.471224], [9.6e-05, 2.881947, 25.62694], [9.6e-05, 2.881947, 33.549082], [9.6e-05, 2.881947, 41.471224], [2.881596, 5.762553, 21.665869], [2.881596, 5.762553, 29.588011], [2.881596, 5.762553, 37.510153], [2.881596, 5.762553, 45.432295], [5.762904, 2.881053, 29.588011], [5.762904, 2.881053, 37.510153], [5.762904, 2.881053, 45.432295]]}, "structure_after_relaxing_A": {"symbols": ["O", "O", "O", "O", "O", "O", "O", "O", "O", "O", "O", "O", "O", "O", "O", "O", "O", "O", "O", "O", "O", "O", "O", "O", "O", "O", "O", "O", "O", "O", "O", "O", "O", "Ti", "Ti", "Ti", "Ti", "Ti", "Ti", "Ti", "Ti", "Ti", "Ti", "Ti", "Ba", "Ba", "Ba", "Ba", "Ba", "Ba", "Ba", "Ba", "Ba", "Ba", "Ba", "O", "O", "O", "O", "O", "O", "O", "O", "O", "O", "O", "O", "O", "O", "O", "O", "O", "O", "O", "O", "O", "O", "O", "O", "O", "O", "O", "O", "O", "O", "O", "O", "O", "O", "O", "O", "O", "O", "O", "Ta", "Ta", "Ta", "Ta", "Ta", "Ta", "Ta", "Ta", "Ta", "Ta", "Ta", "Ta", "Ta", "K", "K", "K", "K", "K", "K", "K", "K", "K", "K", "K", "K", "K"], "cell": [[5.763, 0.0, 0.0], [0.0, 5.763, 0.0], [0.0, 0.0, 47.412831]], "positions": [[1.494407, 1.470972, 47.428296], [1.440823, 1.440787, 7.87832], [1.367143, 1.400283, 15.762294], [4.322323, 1.440713, 7.878677], [4.247335, 1.480391, 15.762812], [1.494261, 4.292102, 47.428296], [1.440677, 4.322287, 7.87832], [1.366997, 4.362791, 15.762294], [4.322177, 4.322213, 7.878677], [4.247189, 4.282535, 15.762812], [-0.022817, 5.762961, 1.968508], [0.000262, 5.762961, 9.848123], [-0.001623, 5.762961, 17.734404], [2.89271, 2.881461, 1.964807], [2.881238, 2.881461, 9.848123], [2.881336, 2.881461, 17.734579], [1.369812, 1.40054, 3.936535], [1.440823, 1.440787, 11.817926], [1.501531, 1.500937, 19.698774], [4.246967, 1.485677, 3.947989], [4.322323, 1.440713, 11.817569], [4.407025, 1.406593, 19.694315], [1.369666, 4.362534, 3.936535], [1.440677, 4.322287, 11.817926], [1.501385, 4.262137, 19.698774], [4.246821, 4.277249, 3.947989], [4.322177, 4.322213, 11.817569], [4.406879, 4.356333, 19.694315], [5.737779, 3.9e-05, 5.921822], [5.762738, 3.9e-05, 13.787372], [2.85293, 2.881539, 5.915947], [2.881762, 2.881539, 13.787372], [2.892469, 2.881539, 21.712968], [-0.170139, 0.0, -0.067613], [0.0, 0.0, 7.878498], [0.146773, 0.0, 15.763953], [2.8815, 2.8815, 7.878498], [3.028744, 2.8815, 15.762032], [0.148887, 0.0, 3.916927], [0.0, 0.0, 11.817747], [-0.171882, 0.0, 19.68922], [3.033895, 2.8815, 3.962774], [2.8815, 2.8815, 11.817747], [2.71588, 2.8815, 19.683678], [2.876279, 5.762986, 1.970048], [2.881497, 5.762986, 9.848123], [2.867969, 5.762986, 17.763968], [0.004044, 2.881486, 1.967473], [3e-06, 2.881486, 9.848123], [-0.005394, 2.881486, 17.726032], [2.908237, 1.4e-05, 5.930766], [2.881503, 1.4e-05, 13.787372], [5.794469, 2.881514, 5.93056], [5.762997, 2.881514, 13.787372], [5.754972, 2.881514, 21.608329], [1.404609, 1.446077, 23.660037], [1.440739, 1.44076, 31.568216], [1.467624, 1.45792, 39.48708], [4.31034, 1.458972, 23.660205], [4.322239, 1.44074, 31.568878], [4.347044, 1.425522, 39.490102], [4.359791, 1.418471, 0.012967], [1.404631, 4.316943, 23.660037], [1.440761, 4.32226, 31.568216], [1.467646, 4.3051, 39.48708], [4.310362, 4.304008, 23.660205], [4.322261, 4.32224, 31.568878], [4.347066, 4.337458, 39.490102], [4.359813, 4.344509, 0.012967], [0.006194, 0.000308, 25.643803], [0.000646, 0.000308, 33.549082], [0.003519, 0.000308, 41.469061], [2.884874, 2.881808, 25.644738], [2.880854, 2.881808, 33.549082], [2.879902, 2.881808, 41.462305], [1.457463, 1.459703, 27.619436], [1.440739, 1.44076, 35.529949], [1.417, 1.425769, 43.45049], [4.338724, 1.420998, 27.61867], [4.322239, 1.44074, 35.529287], [4.296882, 1.457401, 43.437746], [1.457485, 4.303317, 27.619436], [1.440761, 4.32226, 35.529949], [1.417022, 4.337251, 43.45049], [4.338746, 4.341982, 27.61867], [4.322261, 4.32224, 35.529287], [4.296904, 4.305579, 43.437746], [5.772439, 5.762692, 21.710241], [5.779166, 5.762692, 29.59335], [5.762354, 5.762692, 37.510153], [5.747082, 5.762692, 45.432661], [2.898343, 2.881192, 29.593604], [2.882146, 2.881192, 37.510153], [2.894636, 2.881192, 45.408368], [0.084746, 0.0, 23.656147], [0.0, 0.0, 31.568547], [-0.128692, 0.0, 39.499332], [2.96292, 2.8815, 23.654626], [2.8815, 2.8815, 31.568547], [2.75376, 2.8815, 39.480178], [2.779464, 2.8815, -0.060667], [-0.141244, 0.0, 27.618735], [0.0, 0.0, 35.529618], [0.127199, 0.0, 43.469059], [2.739644, 2.8815, 27.618118], [2.8815, 2.8815, 35.529618], [3.012136, 2.8815, 43.420809], [2.863272, 0.000447, 25.64562], [2.881404, 0.000447, 33.549082], [2.877725, 0.000447, 41.465867], [-0.023161, 2.881947, 25.665908], [9.6e-05, 2.881947, 33.549082], [0.00426, 2.881947, 41.466018], [2.872056, 5.762553, 21.619314], [2.843143, 5.762553, 29.605267], [2.881596, 5.762553, 37.510153], [2.879175, 5.762553, 45.420815], [5.724474, 2.881053, 29.606198], [5.762904, 2.881053, 37.510153], [5.771903, 2.881053, 45.423407]]}}, "run_times": ["r²SCAN relaxation of a strained layer in the DFT code, 4 runs (20 atoms): 27 to 34 s each on 16 vCPUs (Intel Xeon).", "r²SCAN bands and permittivity of a strained layer in the DFT code, 2 runs (20 atoms): 51 to 129 s each on 16 vCPUs (AMD EPYC, Intel Xeon).", "r²SCAN, HSE06, dielectric-dependent hybrid and spin–orbit levels of a strained layer in the DFT code, 2 runs (20 atoms): 137 to 157 s each on 16 vCPUs (Intel Xeon).", "r²SCAN relaxation of the superlattice (120 atoms): 252 s on 16 vCPUs (AMD EPYC)."]}